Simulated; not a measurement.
{"what": "The least recoil energy that knocks MoF off a surface, as in sputtering and in the ion step of plasma atomic layer etching", "surface": "bare Mo(100), then modified (added F: 4 in the cell, or 5.1 per nm²)", "kick": "It's given to the group MoF, led by its Mo, with ligands that it shared with its neighbours, along the outward normal. All its atoms get the same velocity, whereas a real collision usually hits one. Of a recoil of the Mo alone, only 83% would be the motion of the group as a whole, so its threshold could be quite different.", "series": "Other records change the material, its ending, the modifier, its coverage, the kicked atoms or the angle.", "method": "Born–Oppenheimer molecular dynamics in plane-wave PAW DFT, with r²SCAN in VASP, a cutoff of 400 eV and no dipole correction. It has a shifted 2×2 mesh, Gaussian smearing of 0.2 eV, whose free energy it follows, and the PAW files F and Mo.", "search": "The kicked atoms are given one common velocity, and the rest start still, at 0 K. Velocity Verlet moves them on VASP's forces, with no thermostat and a time step that keeps each move under about 0.1 Å. As bonds stretch, the electrons are solved again from spin-polarised starts, and a lower state is taken. A trial near the threshold then goes back to about where that state became the lower. The energy that it still gains is added to the outward motion of the kicked atoms and their ligands. A trial ends once the leading atom has turned back, or has come clear, with whatever it carries, by 2.5 Å more than the covalent radii's sum and at least 4 Å, or by 0.8 Å less once it's over the whole slab and pulled by under 0.2 eV/Å. One that does neither in 1.6 ps or 700 steps, or that nears the slab's next image, counts as not leaving. One that is clear counts as leaving if it has energy to spare. That is its kinetic energy along the normal, less the binding that remains and the numerical drift of the total energy, of which a hot molecule, or one with atoms that weren't kicked, is charged only its rise's share. The binding comes from the slab and the fragment calculated apart, each neutral and as it stands. Kicks are tried until one that takes it off and one that doesn't lie within 6%. That assumes that a stronger kick never does less, which can fail where the atom runs into others or can take them with it. Where that seemed likely, a weaker kick was tried too.", "limits": "This is one site and one direction, and counts only the first flight. What leaves is taken to be neutral, and the electrons stay in their lowest state that was found. Their total spin is free to change, which a real flight may be too quick for, and would then cost more. There are no vibrations, which would spread the threshold, and no spin–orbit coupling, which would lower it for a heavy open-shell atom. It isn't the ion energy at which sputtering begins, since an ion passes on only part of its energy, and that has to be turned outwards.", "check_against_measurements": "Three thresholds in r²SCAN were checked against electron-beam damage. A threshold's largest part is the energy to free an atom, which was checked by 24 elements' cohesive energies, without zero-point or spin–orbit terms. In r²SCAN those are a mean of 0.36 eV (6%) off, and the differences between elements 0.51 eV (25%), of which 94% have the right sign. The three thresholds meet the marks that were set beforehand, but those differences miss theirs, of 20%, so a comparison between elemental solids is rough. Mo's own cohesive energy is 5.70 eV, 16.5% under the measured one (Kittel, 2005). Its bonds to other elements weren't checked.", "slab": "Mo₅₆F₄, over 79 Å². The slab was cut from the bulk crystal, with 7 atomic layers. The lowest 2 are held at the bulk's places. The modified layer is the lowest, in r²SCAN+rVV10 in our DFT code, of those that learned potentials proposed after 8,140 trial structures. A plasma leaves a layer that is less ordered, and often thicker. Its lattice is r²SCAN+rVV10's, from our DFT code. Its free atoms were relaxed in r²SCAN in VASP, to a largest force of 0.04 eV/Å.", "threshold_in_r²SCAN": {"eV": 7.14, "between_eV": [6.949, 7.331], "found": "as the middle of those two kicks, to within 2.7%", "the_Mo_leaves_just_above_it_as": "MoF", "ratio_to_the_frozen_removal_energy": 1.01}, "doubts": ["Some of these results are doubtful; see the notes after them."], "the_kicked_atoms": {"about": "In r²SCAN, before the kick. Bonds are judged by distance, up to 1.25 times the covalent radii's sum, but none is counted between a compound's cations, and only one for an H on a non-metal. Bader's charges scatter by about 0.1 e between like atoms.", "kicked_mass_Da": 114.9, "depth_of_the_Mo_under_the_highest_atom_Å": 1.48, "bonds_to_the_rest_Å": {"Mo–Mo": [2.64, 2.64, 2.64, 2.64, 3.05, 3.09, 3.14, 3.15, 3.2], "F–Mo": [2.14]}, "bonds_within_the_group_Å": {"Mo–F": [2.14]}, "Bader_charges_e": {"the_kicked_Mo": 0.24, "the_whole_group": -0.45, "mean_of_the_atoms_that_hold_it": {"Mo": 0.14}}, "the_slab's_moment_μB": 9.54}, "frozen_removal_energy": {"about": "The energy to take the kicked atoms far away with every atom frozen, theirs and the slab's, as single points on the r²SCAN structure. The slab and the free atoms are each neutral, and each the lowest that a few starting spins led to. The other methods start from r²SCAN's electronic states, and only rVV10 has long-range dispersion. Nothing relaxes, so it's more than a desorption energy.", "eV": {"r²SCAN": 7.1, "r²SCAN+rVV10": 7.54, "PBEsol": 8.47, "RPBE": 6.46}, "the_methods": "agree that it costs energy", "spread_eV": 2.02, "spread_%_of_r²SCAN's": 28.4, "moments_in_r²SCAN_μB": {"free MoF": 5, "the slab that is left": 9.69}, "note": "The slab that is left has 0.1 μB in PBEsol and 0.0 μB in RPBE."}, "trials_in_r²SCAN": [{"kick_eV": 6.949, "outcome": "the Mo turned back", "after_fs": 593, "steps_calculated": 184, "highest_rise_of_the_group's_centre_Å": 4.1, "drift_of_the_total_energy_%_of_the_kick": 0.8}, {"kick_eV": 7.331, "outcome": "MoF leaves", "after_fs": 275, "steps_calculated": 87, "highest_rise_of_the_group's_centre_Å": 4.28, "kinetic_energy_along_the_normal_eV": 0.34, "binding_that_remains_eV": 0.16, "spare_eV": 0.11, "drift_of_the_total_energy_%_of_the_kick": 0.9}, {"kick_eV": 10.23, "outcome": "MoF leaves", "after_fs": 139, "steps_calculated": 52, "highest_rise_of_the_group's_centre_Å": 4.11, "kinetic_energy_along_the_normal_eV": 3.39, "binding_that_remains_eV": 0.22, "spare_eV": 3.1, "drift_of_the_total_energy_%_of_the_kick": 0.6}], "the_slowest_flight_that_left": {"about": "In r²SCAN, after the kick of 7.331 eV. The rise, the kinetic energy and the pull are along the normal, for the centre of mass of the kicked atoms with any ligands that hung on them, less any that have broken away. Their moment is that within the PAW spheres, which hold only part of it.", "columns": ["fs", "rise_Å", "kinetic_energy_eV", "the_cell's_potential_energy_eV", "pull_back_eV_per_Å", "moment_μB"], "rows": [[15.75, 0.53, 6.07, 1.22, 3.26, 1.75], [32.95, 1.04, 4.47, 2.67, 2.8, 2.98], [52.31, 1.53, 3.23, 3.89, 2.28, 3.45], [75.2, 2.02, 2.21, 4.96, 1.83, 3.76], [104.62, 2.53, 1.43, 5.68, 1.22, 3.77], [140.58, 3.02, 0.92, 6.08, 0.82, 3.92], [186.34, 3.53, 0.59, 6.4, 0.51, 3.97], [238.65, 4.0, 0.4, 6.62, 0.27, 4.0]], "hardest_pull_eV_per_Å": 3.36, "at_a_rise_of_Å": 0.45, "as_MoF_comes_clear": {"angle_from_the_normal_deg": 13, "kinetic_energy_of_its_sideways_motion_eV": 0.02, "kinetic_energy_of_its_rotation_and_vibration_eV": 0.16, "kinetic_energy_of_the_slab_eV": 0.17, "largest_move_of_an_atom_of_the_slab_Å": 0.28}}, "tests_of_the_method": {"The frozen removal energy in r²SCAN on a shifted 4×4 mesh": {"eV": 7.05, "difference_eV": -0.05, "difference_%": -0.7}}, "structure": {"about": "In Å, with atoms counted from 0.", "cell": [[8.893, 0.0, 0.0], [0.0, 8.893, 0.0], [0.0, 0.0, 24.8]], "symbols": ["Mo", "Mo", "Mo", "Mo", "Mo", "Mo", "Mo", "Mo", "Mo", "Mo", "Mo", "Mo", "Mo", "Mo", "Mo", "Mo", "Mo", "Mo", "Mo", "Mo", "Mo", "Mo", "Mo", "Mo", "Mo", "Mo", "F", "Mo", "Mo", "Mo", "Mo", "Mo", "Mo", "Mo", "Mo", "Mo", "Mo", "F", "Mo", "Mo", "Mo", "Mo", "Mo", "Mo", "Mo", "Mo", "Mo", "Mo", "F", "Mo", "Mo", "Mo", "Mo", "Mo", "Mo", "Mo", "Mo", "Mo", "Mo", "F"], "positions": [[0.0, 2.223, 2.0], [2.223, 4.446, 2.0], [0.0, 6.67, 2.0], [2.223, 0.0, 2.0], [4.446, 2.223, 2.0], [6.67, 4.446, 2.0], [4.446, 6.67, 2.0], [6.67, 0.0, 2.0], [0.0, 0.0, 3.572], [2.223, 2.223, 3.572], [0.0, 4.446, 3.572], [2.223, 6.67, 3.572], [4.446, 0.0, 3.572], [6.67, 2.223, 3.572], [4.446, 4.446, 3.572], [6.67, 6.67, 3.572], [0.0, 6.67, 5.11], [0.0, 2.223, 5.11], [0.0, 4.446, 6.724], [0.0, 0.0, 6.718], [0.014, 2.21, 8.247], [-0.014, 6.683, 8.247], [0.0, 0.0, 9.897], [0.0, 4.447, 9.836], [0.02, 6.648, 11.295], [-0.021, 2.242, 11.295], [-1.112, 3.334, 12.773], [2.223, 8.893, 5.11], [2.223, 4.446, 5.11], [2.223, 6.67, 6.724], [2.223, 2.223, 6.718], [2.237, 4.433, 8.248], [2.209, 8.906, 8.247], [2.223, 2.224, 9.896], [2.223, 6.669, 9.836], [2.243, 8.874, 11.295], [2.204, 4.466, 11.295], [1.111, 5.557, 12.773], [4.446, 11.116, 5.11], [4.447, 6.669, 5.11], [4.446, 8.892, 6.724], [4.446, 4.446, 6.718], [4.46, 6.656, 8.247], [4.433, 11.129, 8.248], [4.447, 4.446, 9.897], [4.446, 8.893, 9.836], [4.465, 11.096, 11.295], [4.425, 6.689, 11.295], [3.334, 7.781, 12.772], [6.669, 4.447, 5.11], [6.67, 0.0, 5.11], [6.67, 2.223, 6.724], [6.669, -2.223, 6.718], [6.683, -0.014, 8.247], [6.656, 4.46, 8.248], [6.669, -2.223, 9.897], [6.67, 2.223, 9.836], [6.69, 4.427, 11.295], [6.649, 0.021, 11.295], [5.557, 1.111, 12.773]], "held_atoms": [0, 1, 2, 3, 4, 5, 6, 7, 8, 9, 10, 11, 12, 13, 14, 15], "kicked_atoms": [24, 37], "direction_of_the_kick": [0, 0, 1], "moves_of_over_0.2_Å_by_the_end_of_the_trial_at_7.331_eV": {"Mo 24": [0.5, -0.51, 4.23], "Mo 25": [0.11, -0.2, 0.04], "F 37": [-0.95, 0.95, 4.54], "Mo 47": [0.21, -0.1, 0.04], "Mo 58": [-0.19, 0.19, 0.09], "F 59": [-0.02, 0.04, 0.27]}}, "notes_on_the_results": {"doubts": ["r²SCAN gives this metal's slab magnetic moments, which the real one probably lacks."]}, "run_times": ["r²SCAN relaxation in VASP (60 atoms): 2,173 s on 32 vCPUs (AMD EPYC).", "single point in VASP (r²SCAN), 6 runs (58 to 60 atoms): 1,056 to 5,180 s each on 32 vCPUs (AMD EPYC, Intel Xeon).", "single points of a free atom or molecule in VASP, in several spin states (r²SCAN), 3 runs (2 atoms): 270 to 352 s each on 16 vCPUs (Intel Xeon).", "a leg of a r²SCAN trajectory in VASP, 14 runs (60 atoms): 2,221 to 9,557 s each on 32 vCPUs (AMD EPYC, Intel Xeon).", "single points in VASP (r²SCAN, r²SCAN+rVV10, PBEsol, RPBE), 2 runs (58 to 60 atoms): 2,740 to 3,262 s each on 32 vCPUs (AMD EPYC).", "single points of a free atom or molecule in VASP, in several spin states (r²SCAN, r²SCAN+rVV10, PBEsol, RPBE) (2 atoms): 423 s on 16 vCPUs (AMD EPYC).", "r²SCAN single point in VASP, with Bader's charges by critic2 (60 atoms): 1,683 s on 32 vCPUs (AMD EPYC)."]}